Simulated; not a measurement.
{"formula": "VPdPt2", "space_group": "P4/mmm", "property": "optical response and colour of a metal", "method": {"name": "r²SCAN", "program": "dft", "known_error": "In our tests on 21 metals, its reflectance near 633 nm missed the measured one by 4 percentage points in the median, but by 19 to 28 in copper, TiN and AuAl₂, and in an earlier test by 38 in VN."}, "notes": ["The spectrum is that of independent particles, without local fields or spin–orbit coupling. The free electrons' damping isn't calculated, but taken as 0.1 eV. The transitions between bands are smeared by 0.1 eV, and their lifetimes, which would smooth peaks and dips, are left out.", "A reflectance is a flat surface's at normal incidence, and the colour is that of its mirror reflection in daylight. They and ε are means over polarisations. The film is free-standing and has that mean ε, and the sunlight is AM1.5G. The sphere is far smaller than the wavelength, and a value for a range is a mean over photon energy.", "These are the figures of the magnetic order that is given, and can change much with that order. The plasma energy and colour can be far off if the moments are false.", "The lowest plasmon is taken as the first energy at which ε₁ rises through zero with an ε₂ under 2, or under 5 if that zero is sharp. The strongest peak of energy loss can lie far higher. Over 8 eV ε₁ often grazes zero, so the plasmon can be many eV wide, and another zero could have counted. Its energy hasn't been tested against measurement.", "The remaining notes are on the crystal's structure and ground state.", "r²SCAN can give a metal moments that are too large, or that the real one lacks, and can choose the wrong order."], "structure": {"cell": {"a": 3.895, "c": 3.877}, "sites": [["V", "1a", 0, 0, 0], ["Pd", "1c", 0.5, 0.5, 0], ["Pt", "2e", 0, 0.5, 0.5]], "relaxed_in": "r²SCAN", "starting_structure": "a calculated one from the Alexandria database"}, "values": {"unscreened_plasma_energy_of_free_electrons_eV": 4.4, "polarisation_of_plasmon_and_onset": "none, as they are those of the mean ε", "lowest_plasmon_eV": 22.01, "interband_onset_eV": null, "reflectance_percent": {"450 nm": 69, "550 nm": 69, "633 nm": 62, "650 nm": 62}, "permittivity_at_633_nm": {"ε1": 10, "ε2": 42}, "interband_ε2": {"0.5 eV": 63, "0.75 eV": 46, "1 eV": 35, "1.25 eV": 34, "1.5 eV": 39, "2 eV": 43, "3 eV": 18, "5 eV": 5.9}, "colour_CIELAB": {"L*": 86, "a*": -4, "b*": -1, "C*": 5}, "sunlight_absorbed_by_an_opaque_piece_percent": 35, "daylight_through_a_10_nm_film_percent": 8, "width_of_hyperbolic_range_eV": 0.0, "absorption_of_a_small_sphere_in_water_um2_per_um3": {"400 to 700 nm": 8.2, "700 to 1350 nm": 3.3}, "mean_interband_ε2_from_800_to_2500_nm": 41}, "ground_state": {"method": "r²SCAN", "program": "dft", "energy_above_hull_meV_per_atom": 15, "magnetic_order": "ferromagnetic"}, "notes_on_the_results": {"notes": ["The mean ε₁ first rises through zero at 0.94 eV, but with an ε₂ of 39 that is too damped to count as a plasmon. The lowest zero that is sharp, or has little loss, is the plasmon at 22.01 eV.", "Up to 8 eV, the mean ε₂ of the transitions between bands has a local peak of 48 at 2.2 eV. It is already over 1 at 0.3 eV, the lowest energy that is looked at, so no onset is given. A clear window, in which it stays under 1 just above the plasmon, is looked for only where the plasmon lies under 5 eV.", "The absorption of a small sphere of it in water has no strong, clear peak between 0.5 and 5 eV, but rises to 82 μm² per μm³ by 5 eV. The sphere's plasmon needs ε₁ near −3.5 and a small ε₂.", "From 2.12 eV to 2.23 eV, ε₁ is negative for one polarisation and positive for another. But to count as hyperbolic it has to be larger in size than ε₂ in both, and no such range is 0.05 eV wide. Within that stretch it comes nearest at 2.15 eV, where ε is 4.1 + 44i across c and −5.1 + 57i along c."]}, "run_times": {"this_property": ["r²SCAN single point with independent-particle optics (4 atoms, 3,456 k-points, 75 bands, k·p interpolation between the k-points, spin-polarised): 2.7 min on 4 vCPUs (AMD EPYC)."]}}